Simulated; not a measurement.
{"formula": "MgBeS2", "space_group": "Cm", "property": "second-order optical susceptibility", "method": {"name": "r²SCAN perturbation theory to third order, for the electrons at low frequency with the ions held", "program": "The DFT code for the response for the crystal's structure, with our own scripts for the figures over directions", "known_error": "In our tests on 17 crystals with gaps over 1.5 eV in r²SCAN, a main entry was typically 15% from the one measured with infrared light and at worst 3 times it, in NaNO₂, and small entries were far rougher."}, "notes": ["The response has local fields but no excitons, and keeps r²SCAN's own gap, which is about 3.9 eV on its k-mesh, though a mesh can miss the band edges.", "d is half of χ⁽²⁾, in Voigt's notation with x along a, y along b and z normal to both. Symmetry, and Kleinman's at low frequency, gives the entries that aren't listed, and all change sign in the inverted crystal.", "A powder's d is Kurtz and Perry's root mean square over orientations, which ignores phase matching. The largest d is a size, without its sign.", "Miller's ratio is the powder's d over the cube of the mean linear susceptibility.", "The remaining notes are on the crystal's structure and ground state.", "The gap in r²SCAN is typically 20 to 30% too narrow, by our tests."], "values": {"powder_d_pm_per_V": 1.54, "largest_d_with_pump_and_harmonic_polarised_alike_pm_per_V": 2.94, "light_polarised_for_that_d": "at θ = 32° from z and φ = 180° from x", "d_pm_per_V": {"d11": 1.85, "d13": -1.5, "d31": 1.14, "d33": 1.13, "d32": -0.82, "d12": -0.67}, "refractive_indices_for_light_polarised": {"at θ = 55° from z and φ = 0° from x": 2.082, "at θ = 35° from z and φ = 180° from x": 2.089, "along b": 2.092}, "miller_ratio_pm_per_V": 0.041}, "structure": {"cell": {"a": 12.232, "b": 3.672, "c": 6.567, "beta": 99.01}, "sites": [["Mg", "2a", 0, 0, 0], ["Mg", "2a", 0.2405, 0, 0.7218], ["Be", "2a", 0.4886, 0, 0.478], ["Be", "2a", 0.7478, 0, 0.2447], ["S", "2a", 0.2009, 0, 0.0758], ["S", "2a", 0.4408, 0, 0.772], ["S", "2a", 0.6644, 0, 0.5063], ["S", "2a", 0.9237, 0, 0.3229]], "relaxed_in": "r²SCAN", "starting_structure": "a calculated one from the Alexandria database"}, "ground_state": {"method": "r²SCAN", "program": "dft", "energy_above_hull_meV_per_atom": 82, "magnetic_order": "none"}, "notes_on_the_results": {"notes": ["The structure was relaxed with older ones."]}, "run_times": {"this_property": ["r²SCAN DFPT Raman tensors and χ⁽²⁾ with their ground state (8 atoms, 75 k-points, further k-points of its own for the field's response): 35 s on 16 vCPUs (Intel Xeon)."]}}